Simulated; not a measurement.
{"formula": "Rh2AuZn3", "space_group": "P4/mmm", "property": "Bader charges", "method": {"name": "r²SCAN, with Bader's analysis of the density", "program": "our DFT code", "known_error": "In our tests on over 100 crystals, our DFT code's and VASP's mean charges of an element differed by 0.01 e in the median, and by about 0.3 e at most, in perchlorates, where our DFT code's match a calculation with all the electrons."}, "notes": ["Sites are numbered by element in the order of the structure's list, and are given only where an element's atoms differ by 0.05 e or more.", "A Bader charge is not an oxidation state: in a salt it's usually smaller, and in an alloy it also counts how the atoms share the space.", "Our own script averages the atoms' charges, and gives any maximum of the density on a bond between two like atoms of a non-metal or metalloid to those atoms.", "Electrons between the atoms, as in an electride, count as an atom's unless the density has a maximum there.", "The values leave out spin–orbit coupling."], "structure": {"cell": {"a": 3.081, "c": 8.855}, "sites": [["Rh", "2g", 0, 0, 0.3356], ["Au", "1a", 0, 0, 0], ["Zn", "1d", 0.5, 0.5, 0.5], ["Zn", "2h", 0.5, 0.5, 0.1843]], "relaxed_in": "r²SCAN", "starting_structure": "a calculated one from the Alexandria database"}, "values": {"mean_charges_e": {"Rh": -0.5, "Au": -0.55, "Zn": 0.51}, "charges_of_unlike_sites_e": {"Zn1": 0.47, "Zn2": 0.54}, "mean_basin_volumes_Å3": {"Rh": 16.4, "Au": 19.1, "Zn": 10.7}}, "ground_state": {"method": "r²SCAN", "program": "our DFT code", "energy_above_hull_meV_per_atom": 21, "magnetic_order": "none"}, "notes_on_the_results": {"notes": ["The remaining notes are on the crystal's structure and ground state.", "The crystal lies 21 meV per atom above another structure of this formula, one built by analogy with a form of Rh₂AgZn₃, in space group Cmmm."]}, "run_times": {"this_property": ["Our DFT code, r²SCAN single point with Bader charges (6 atoms, 1,014 k-points): 20 s on 4 vCPUs (Intel Xeon)."]}}